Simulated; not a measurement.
{"formula": "YSi2", "space_group": "P6/mmm", "property": "lattice thermal conductivity", "of": {"temperature_K": 600}, "method": {"name": "the phonons' Boltzmann equation with three-phonon, four-phonon and isotope scattering but none by electrons, and wave-like tunnelling between branches, on forces from r²SCAN", "program": "The DFT code, phono3py 4.13 and FourPhonon 1.3, with our own scripts for the force constants", "known_error": "In our tests near 300 K, some in PBEsol, crystals that were too anharmonic for this method or had imaginary modes came out at 0.3 to 4 times the measured value."}, "notes": ["In r²SCAN the crystal has no gap, or one of under 0.1 eV. Heat that electrons carry, which is most of a good metal's, is left out, and so is their scattering of phonons. In our test, InAs, InSb and black phosphorus, whose calculated gaps are under 0.1 eV, came within 13% of their measured conductivities. Cu, TiC and θ-TaN came within 15% of the lattice's part in published calculations that have that scattering, but W was 4 times as high. Al was about 2 to 3.5 times as high as published even without it. TiN, HfN, TaC and NbC, which were checked for their high values, were 4 to 9 times as high as published lattice parts.", "The supercells' electrons are smeared by 0.2 eV, which weakens any anomaly that comes from the Fermi surface.", "Wavevectors q are in the reciprocal axes of the conventional cell.", "The remaining notes are on the crystal's structure and ground state.", "A real form can lie above another if it is made at high pressure or temperature. DFT can also misrank two forms, as r²SCAN puts rutile above anatase, and hcp Co above bcc."], "caution": "Some of these results are doubtful; see the notes after them.", "values": {"conductivity_W_per_m_K": null}, "structure": {"cell": {"a": 4.066, "c": 4.002}, "sites": [["Y", "1a", 0, 0, 0], ["Si", "2d", "1/3", "2/3", 0.5]], "relaxed_in": "r²SCAN", "starting_structure": "a calculated one from the Materials Project"}, "ground_state": {"method": "r²SCAN", "program": "dft", "energy_above_hull_meV_per_atom": 96, "magnetic_order": "none"}, "notes_on_the_results": {"notes": ["The conductivity isn't settled, since in displacements as large as thermal motion's at 600 K the cubic forces are 34.2% of the harmonic ones, and we trust force constants of the lattice at rest only up to 30%. The fitted force constants give no imaginary phonon.", "Its phonons' widths are on average 11.2% of their frequencies, where we trust this perturbation theory only up to 8%. The solution itself came to 1.60 W/(m K), as a mean over directions. That and the figures below may be far off, and count as no values. In our tests, crystals that were too anharmonic mostly came out at 0.4 to 0.9 times their measured conductivities, but CuI at 4 times. The force constants were fitted to the forces in 78 randomly displaced supercells, without the long-range forces of Born charges, which need a gap.", "By direction, the solution came to 1.74 W/(m K) in the plane of a and b, and 1.30 along c.", "The heat capacity is 2.11 MJ/(m³ K). In displacements as large as classical thermal motion's, the cubic forces are 34% of the harmonic ones. The strongest bonds set that figure, which says little of a loosely held atom. Over all the modes, most of which carry little heat, the phonons' widths are on average 11.2% of their frequencies. Four-phonon collisions make 8% of the scattering of those that carry the heat.", "Half of the heat is carried by phonons below 85 cm⁻¹, and nine tenths below 257, in a spectrum that reaches 432. Half is carried by free paths of over 2.3 nm, in modes that hold 6.3% of the heat capacity. Half is carried by phonons that are faster than 3.1 km/s, and half by those that live longer than 0.55 ps. These medians follow whichever modes still carry the heat, so more scattering can raise them.", "By frequency, in steps of 50 cm⁻¹ from zero, the shares of the heat are 22, 38, 14, 6, 8 and 7%, with 5% above 300. By branch, counted from the lowest at each wavevector, the first 6 carry 33, 23, 16, 3, 5 and 7%, and the other 3 together 14%.", "These are the 8 modes with the largest shares of the heat on this mesh of 5,491 wavevectors, each with its number of equivalent wavevectors, its frequency, speed and lifetime, and their joint share: branch 2 at q = (1/17, 0, 0), ×6, 19 cm⁻¹, 3.4 km/s, 9.4 ps, 1.2%; branch 3 at q = (1/17, 0, 1/19), ×12, 40 cm⁻¹, 5.4 km/s, 1.9 ps, 1.1%; branch 2 at q = (1/17, 0, 1/19), ×12, 20 cm⁻¹, 3.0 km/s, 5.8 ps, 1.0%; branch 1 at q = (1/17, 0, 1/19), ×12, 15 cm⁻¹, 3.2 km/s, 4.5 ps, 0.9%; branch 2 at q = (2/17, 1/17, 2/19), ×24, 53 cm⁻¹, 3.4 km/s, 2.6 ps, 0.8%; branch 2 at q = (2/17, 1/17, 3/19), ×24, 58 cm⁻¹, 3.2 km/s, 2.7 ps, 0.8%; branch 3 at q = (1/17, 0, 2/19), ×12, 58 cm⁻¹, 5.0 km/s, 1.9 ps, 0.7%; branch 3 at q = (1/17, 0, 0), ×6, 28 cm⁻¹, 5.0 km/s, 2.3 ps, 0.7%. The modes nearest Γ also stand for the longer waves that the mesh misses, so their shares, and those of the lowest frequencies, depend on the mesh.", "It would be 11% higher without four-phonon scattering, the same with one isotope of each element, and 18% lower by relaxation times, which treat every collision as resisting the flow. Tunnelling between modes gives 13% of it, or 0.20 W/(m K), which is left out of the shares of the heat above. Tunnelling isn't calculated again for any figure in grains, with one isotope or without four-phonon scattering. Our own correction for the longest sound waves, which phono3py's mesh samples poorly, gives 3% of the conductivity. In grains of 100 nm, whose walls scatter every phonon, it is 1.53 W/(m K), or 96% as much.", "At 600 K its phonons are strongly damped. Heat then also shifts their frequencies, which is left out, and can change the value by a third or more.", "Its harmonic spectrum, by frozen waves, leaves it unsettled whether any mode is imaginary. The lowest came out at 17i cm⁻¹ at q = (1/8, 1/8, 0).", "The remaining notes are on the crystal's structure and ground state.", "Another structure of this formula, one from the Materials Project in space group I4_1/amd, lies 17 meV per atom below the crystal."]}, "run_times": {"this_property": ["Drawing of randomly displaced supercells: 1 s on 4 vCPUs (Intel Xeon).", "r²SCAN single point, 82 runs: from 10 s (18 atoms, 108 k-points) to 29 s (30 atoms, 80 k-points) on 16 vCPUs (AMD EPYC), summing to 25 min.", "phono3py and FourPhonon, phonon Boltzmann transport with three-phonon scattering and randomly sampled four-phonon processes, after a fit of force constants to given forces (3 atoms, 5,491 three-phonon q-points): 4.3 min on 16 vCPUs (AMD EPYC).", "Together these used 7.8 vCPU-hours."]}}